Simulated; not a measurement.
{"formula": "KSr2ScCl8", "space_group": "P2/m", "property": "spin–orbit splittings at the band edges", "method": {"name": "r²SCAN with spin–orbit coupling", "program": "dft", "known_error": "In our tests on 11 semiconductors with no atom heavier than tellurium, r²SCAN's split-off energies were typically 5% under the measured ones (in Carrier and Wei, arXiv:cond-mat/0403409), while its gaps are usually too narrow, and its spin splittings have had only one test against measurement (Sakano et al., arXiv:1205.3005)."}, "notes": ["The bands, and so the gap, were made self-consistent with spin–orbit coupling, with no atom moved.", "The crystal has an inversion, which with time reversal keeps every level twofold, so no band's spins are split.", "Coordinates of k are in the reciprocal axes of the conventional cell.", "The remaining notes are on the crystal's structure and ground state.", "The gap of a halide in r²SCAN+rVV10 is typically 25 to 35% too narrow, by our tests."], "structure": {"cell": {"a": 6.286, "b": 8.765, "c": 6.512, "beta": 89.87}, "sites": [["K", "1a", 0, 0, 0], ["Sr", "2l", 0.5, 0.2532, 0.5], ["Sc", "1b", 0, 0.5, 0], ["Cl", "2m", 0.2565, 0, 0.6262], ["Cl", "2n", 0.2339, 0.5, 0.6787], ["Cl", "4o", 0.2293, 0.2968, 0.1451]], "relaxed_in": "r²SCAN+rVV10", "starting_structure": "a calculated one from the Alexandria database"}, "values": {"r²SCAN_gap_without_the_coupling_eV": 4.11, "r²SCAN_gap_with_the_coupling_eV": 4.11, "valence_top_at": "Γ", "conduction_bottom_at": "zone-boundary point k = (0.5, 0.5, 0.5)", "valence_spin_splitting_meV": 0, "valence_spin_splitting_coefficient_α_eV_Å": 0, "conduction_spin_splitting_meV": 0, "conduction_spin_splitting_coefficient_α_eV_Å": 0}, "ground_state": {"method": "r²SCAN+rVV10", "program": "dft", "energy_above_hull_meV_per_atom": 73, "magnetic_order": "none"}, "notes_on_the_results": {"notes": ["Without the coupling, the conduction edge at the zone-boundary point k = (0.5, 0.5, 0.5) has three levels within 200 meV. With it, the second pair of levels there lies 56 meV higher than the first, and the third 202 meV higher. The closest fit to one threefold level has a split-off energy of 25 meV. That doesn't count as a value, since unrelated levels can fit so small an energy by chance.", "Without the coupling, the valence edge isn't a threefold level that lies clear of the other bands, so it gets no split-off energy."]}, "run_times": {"this_property": ["r²SCAN single point, 2 runs (12 atoms): 8 s (36 k-points) and 16 s (96 k-points) on 4 vCPUs (Intel Xeon).", "r²SCAN single point with band energies (12 atoms, 36 k-points, bands at 89 k-points): 13 s on 16 vCPUs (Intel Xeon).", "r²SCAN single point with band energies (12 atoms, 36 k-points, bands at 39 k-points): 22 s on 4 vCPUs (Intel Xeon).", "r²SCAN+SOC single point with band energies (12 atoms, 36 k-points, with a search for the band edges over many further k-points): 25 s on 16 vCPUs (Intel Xeon).", "Together these used 13 vCPU-minutes."]}}